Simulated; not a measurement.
{"formula": "SbAs3Se6", "space_group": "P2_1/m", "property": "point defect", "of": {"defect": "Te on Sb's site"}, "method": {"name": "r²SCAN+rVV10 supercell at one k-point, searched from several starting structures in PBEsol, corrected for its size, and set against HSE06's band edges", "program": "VASP 6.6.1, with our DFT code for the band edges and the permittivity, and pydefect 0.10.1 for the correction", "known_error": "Twenty donors' levels were 0.15 eV from measured ones on average, but the seven deeper than 0.1 eV were 0.4 off and the worst 1.4; formation energies were 0.5 eV off for Schottky and Frenkel pairs, nearly all in halides, and a like calculation of neutral oxygen vacancies was 0.8 eV off."}, "notes": ["Charges from +1 to −1 were calculated, in a supercell of 60 atoms whose images lie 11.4 Å apart. There, at one mean-value k-point, away from Γ, VASP relaxed nine defect structures with PBEsol, and then, with r²SCAN+rVV10, the best at each charge that the defect held. A relaxation stops, often at its first step in the second functional, once it is predicted to gain under 4 meV more in the first or 8 meV in the second, and that gain is counted. One that runs out of steps may have up to 50 meV left. The size correction (after Kumagai and Oba) uses a static permittivity of 16 to 118 by axis.", "Only the nearest neighbours are listed, so longer bonds may be left out.", "The remaining notes are on the crystal's structure and ground state.", "Without spin–orbit coupling, a narrow gap in r²SCAN+rVV10 of a compound of Sb, Te, Hg or Tl can be too wide as well as too narrow."], "structure": {"cell": {"a": 11.642, "b": 3.809, "c": 12.126, "beta": 107.32}, "sites": [["Sb", "2e", 0.1679, 0.25, 0.4781], ["As", "2e", 0.3645, 0.25, 0.947], ["As", "2e", 0.5882, 0.25, 0.6299], ["As", "2e", 0.9143, 0.25, 0.1488], ["Se", "2e", 0.14, 0.25, 0.9928], ["Se", "2e", 0.2532, 0.25, 0.2959], ["Se", "2e", 0.5602, 0.25, 0.8944], ["Se", "2e", 0.6041, 0.25, 0.437], ["Se", "2e", 0.7385, 0.25, 0.2149], ["Se", "2e", 0.984, 0.25, 0.6312]], "relaxed_in": "r²SCAN+rVV10", "starting_structure": "a calculated one from the Alexandria database"}, "values": {"host_band_gap_eV": 0.94, "stable_charges": [1, -1], "transition_levels": [{"charges": "+1/-1", "above_valence_band_eV": 0.42, "below_conduction_band_eV": 0.52}], "formation_energy_with_fermi_level_at_valence_band_top_eV": {"+1": -0.1, "0": 0.57, "-1": 0.74}, "formation_energy_with_fermi_level_in_mid_gap_eV": 0.27, "growth_for_these_energies": {"favours_the_defect": "most", "chemical_potentials_from_elements_at_0_K_eV": {"Te": -0.02, "Sb": -0.71}, "in_equilibrium_with": ["the phases into which the crystal would decompose, in its place", "solid As₂Se₃ from the Materials Project", "solid SbSe₂ (structure by analogy)", "solid Te₂Se from our own calculations"]}, "capture_of_a_carrier": {"charge_before": 0, "captures": "hole", "zero_phonon_line_eV": 0.67, "relaxation_energy_eV": 0.51, "mean_phonon_energy_meV": 9, "huang_rhys_factor": 55.1, "classical_barrier_to_nonradiative_capture_eV": 0.01, "emission_peak_if_radiative_eV": null, "emission_width_at_300_K_eV": null}}, "ground_state": {"method": "r²SCAN+rVV10", "program": "our DFT code", "energy_above_hull_meV_per_atom": 27, "magnetic_order": "none"}, "notes_on_the_results": {"notes": ["Aligned by the mean electrostatic potential, HSE06's valence-band top lies 0.15 eV below r²SCAN+rVV10's, and its conduction-band bottom 0.18 eV above r²SCAN+rVV10's, whose gap is 0.62 eV with the supercell's settings. These values leave out spin–orbit coupling, which narrows the ground state's gap by 0.02 eV. Unless it is said below, a deep level stays put while those edges move, so its depth changes by that edge's shift.", "The level (+1/−1) takes more than one electron at once (negative U), and there the charge 0 lies 0.25 eV higher.", "At a charge of +1, it has 6 Se at 2.59 to 3.32 Å, where Sb had 6 Se at 2.67 to 3.22 Å. At a charge of −1, it has 4 Se at 2.65 to 3.14 Å, where Sb had 6 Se at 2.67 to 3.22 Å (of which 2 Se are now 3.36 to 3.45 Å away), and lies 0.3 Å off the site.", "These energies put the crystal 27 meV per atom above its competing phases of other formulas, which is within the functional's error, so it is taken as level with them, which narrows the chemical potentials' range or fixes them.", "At a charge of 0 the defect can capture a hole from the valence-band top, which frees 0.67 eV. The atoms then move, by 6.5 amu^½ Å in mass-weighted distance, and give 0.51 eV to phonons, so the emission peaks at 0.15 eV. Of that relaxation, 0.08 eV is the correction for the cell's size, mostly for the ions' polarisation beyond it. The motion and its forces are only those within the cell. By the forces that set off that motion, the phonons' mean energy is 9 meV, and so the Huang–Rhys factor is 55. That makes the band 0.16 eV wide at half its height in the cold, and 0.39 eV at 300 K. The two states' parabolas cross 0.01 eV up, which is the classical barrier to capture without light. Any error in HSE06's gap passes into these energies. This capture is at the level (+1/0), 0.67 eV above the valence-band top and 0.28 eV below the conduction-band bottom. That isn't among the levels above, since the state at a charge of 0 misses being stable by 0.25 eV where it comes nearest. In that state, with one unpaired electron and 56% of the atoms' spin on one Te and one Se, it has 6 Se at 2.63 to 3.28 Å, where Sb had 6 Se at 2.67 to 3.22 Å. Stiff modes rule the phonons' mean energy, so the Huang–Rhys factor is a lower bound. By these energies so much of what the capture frees goes to phonons that it would hardly give light, so its peak and width are only for information. In our tests in GaN, this method's emission peaks were 0.15 to 0.9 eV too low.", "With the Fermi level less than 0.10 eV above the valence-band top, or less than 0.20 eV below the conduction-band bottom, its energy is below zero, so it would form until it had pushed the Fermi level back."]}, "run_times": {"this_property": ["Our DFT code, r²SCAN single point (20 atoms, 18 k-points): 13 s on 4 vCPUs (AMD EPYC).", "Our DFT code, r²SCAN single point (20 atoms, 72 k-points): 13 s on 16 vCPUs (AMD EPYC).", "Our DFT code, r²SCAN single point with band energies, 3 runs (20 atoms, 48 k-points): from 11 s (bands at 24 k-points) to 31 s (bands at 92 k-points) on 16 vCPUs (AMD EPYC), summing to 55 s.", "Our DFT code, r²SCAN single point with band energies (20 atoms, 42 k-points, bands at 4 k-points): 30 s on 4 vCPUs (AMD EPYC).", "Our DFT code, HSE06 single point with band energies (20 atoms, 36 k-points, bands at 5 k-points): 81 min on 32 vCPUs (AMD EPYC).", "Our DFT code, r²SCAN DFPT Γ-point phonons, permittivity and Born charges with their ground state (20 atoms, 72 k-points, further k-points of its own for the field's response): 9.3 min on 16 vCPUs (AMD EPYC).", "Our DFT code, r²SCAN DFPT Γ-point phonons with their ground state (20 atoms, 320 k-points): 11 min on 16 vCPUs (AMD EPYC).", "pydefect, finite-size charge corrections, 10 runs: 2 to 3 s each on 4 vCPUs (Intel Xeon), summing to 23 s.", "Its runs, timed or not, include those on the perfect crystal, and any on an element, but not those behind its hull of competing phases."]}}